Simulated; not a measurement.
{"formula": "TmFeO3", "space_group": "Pnma", "property": "relaxed structure and ground state", "method": {"name": "BLYP", "program": "our DFT code", "in_general": "The crystal is relaxed with density functional theory in our DFT code, a plane-wave PAW code, using BLYP, a GGA functional, with spin. DFT starts from a learned potential's guess (PET-MAD or PET-OMat) where that lies near the starting structure, and from the starting structure too where the guess goes far. A few collinear magnetic orders are tried wherever a moment survives, and the relaxation keeps the starting symmetry unless such an order lowers it. All this is at 0 K, for perfectly ordered crystals, without zero-point energy, spin–orbit coupling, a Hubbard U or long-range dispersion forces.", "caveats": ["Holding 4f in the core can leave false steps in formation energy against La and Lu, which keep it in the valence. We haven't measured them in BLYP. A frozen 4f shell overstates the lanthanides' contraction. In our r²SCAN tests against measured cells, insulators' volumes were typically 2% too large with Pr or Nd and 1 to 2% too small with Dy to Tm, against 0.5% too large with Y, La or Lu.", "Our PAW files hold the 4f electrons of Tm in the core, as those of a trivalent ion, so its 4f moments and levels are left out unless a method treats that shell by name."]}, "notes": ["Tm is calculated as trivalent, with its 4f electrons held in the core, so their moment and levels are left out. Its PAW file is pslibrary's, regenerated by Quantum ESPRESSO 7.5's atomic code with an added f projector that was set by agreement with VASP.", "Holding 4f in the core can leave false steps in formation energy against La and Lu, which keep it in the valence. We haven't measured them in BLYP. A frozen 4f shell overstates the lanthanides' contraction. In our r²SCAN tests against measured cells, insulators' volumes were typically 2% too large with Pr or Nd and 1 to 2% too small with Dy to Tm, against 0.5% too large with Y, La or Lu."], "values": {"volume_Å3_per_atom": 11.52, "density_g_per_cm3": 7.87, "formation_energy_eV_per_atom": -2.558, "band_gap_eV": 0.52, "least_direct_gap_eV": 0.52, "magnetic_order_without_4f_moments": "antiferromagnetic", "net_spin_moment_without_4f_moments_μB_per_formula_unit": 0.0, "largest_atomic_spin_moment_without_4f_moments_μB": 3.52}, "structure": {"cell": {"a": 5.652, "b": 7.724, "c": 5.276}, "sites": [["Tm", "4c", 0.0738, 0.25, 0.4772], ["Fe", "4a", 0, 0, 0], ["O", "4c", 0.4517, 0.25, 0.6253], ["O", "8d", 0.192, 0.5639, 0.6931]], "relaxed_in": "BLYP", "starting_structure": "a measured one from the Crystallography Open Database", "before_relaxation": {"space_group": "Pnma", "cell": {"a": 5.576, "b": 7.584, "c": 5.251}, "sites": [["Tm", "4c", 0.0691, 0.25, 0.481], ["Fe", "4a", 0, 0, 0], ["O", "4c", 0.4559, 0.25, 0.6148], ["O", "8d", 0.1943, 0.5587, 0.6907]]}}, "measured": ["Measured at an unlisted temperature: a = 5.576 Å, b = 7.584 Å and c = 5.251 Å (Marezio et al., Acta Crystallographica B 26, 2008, 1970; COD 2107088). The relaxed volume is 3.7% larger. In the measured cell, the relaxed fractional coordinates put every atom within 0.06 Å of its measured place."], "notes_on_the_results": {"notes": ["Relaxed TmFeO₃: space group Pnma, 20 atoms in the primitive cell, 11.52 Å³ per atom, 7.87 g/cm³", "Neighbours: Tm has 8 O (6 at 2.21 to 2.46 and 2 at 2.76 Å) [1 more O at 3.25 Å]. Fe has 6 O (2 at 2.01, 2 at 2.06 and 2 at 2.08 Å) [FeO₆ octahedron]. O1 has 2 Fe at 2.06 Å and 2 Tm at 2.21 and 2.27 Å. O2 has 2 Fe at 2.01 and 2.08 Å and 3 Tm (1 at 2.27, 1 at 2.46 and 1 at 2.76 Å). The shortest Tm–Fe distance is 3.09 Å, Tm–Tm 3.71 Å and Fe–Fe 3.86 Å.", "Formation energy: −2.558 eV per atom, from hcp Tm (space group P6_3/mmc), ferromagnetic bcc Fe (space group Im-3m) and O₂ molecules.", "Magnetism: antiferromagnetic, with no net moment. Spins are opposed in all of the Fe–Fe pairs at 3.86 Å and in none at 5.28 Å. The spins form alternating (110) layers, 2.3 Å apart. The pairs that O bridges at over 140° are Fe–O–Fe at 3.87 Å (142°), all opposed. The moments within atomic spheres, whose radii are about 0.4 of each atom's shortest bond and so grow with it, are Fe ±3.52 μB. Tm's 4f moment is left out, since its 4f electrons are held in the core.", "This is the lowest state found from 31 collinear starts. On one structure close to the final one, rougher runs with fewer k-points give the states these energies in meV per Fe, by the share of Fe–Fe pairs that are opposed: this order (all at 3.86 Å and all at 3.88 Å), −248; all at 3.86 Å and half at 3.88 Å, −209; all at 3.86 Å and none at 3.88 Å, −167; half at 3.86 Å and all at 3.88 Å, −142; parallel, 0. With each relaxed and with the full k-points, this state lies 170 meV per Fe below parallel spins. The list leaves out further states, from −74 up. In the list, the states at −167, −142 and 0 are metals.", "Band gap (BLYP): 0.52 eV, direct, at the zone-boundary point k = (0, 0.5, 0.5). Here k is in the reciprocal axes of the conventional cell."]}, "run_times": {"this_calculation": ["Our DFT code, BLYP single point, 21 runs (20 atoms): from 11 s (90 k-points, light settings) to 57 s (90 k-points, spin-polarised, light settings) on 4 vCPUs, summing to 12 min.", "Our DFT code, BLYP single point, 24 runs (spin-polarised): from 12 s (20 atoms, 180 k-points) to 81 s (40 atoms, 45 k-points, light settings) on 16 vCPUs, summing to 15 min.", "Our DFT code, BLYP relaxation, 6 runs (spin-polarised): from 31 s (20 atoms, 180 k-points, 2 steps) to 5.9 min (40 atoms, 48 k-points, 22 steps) on 16 vCPUs, summing to 22 min.", "Our DFT code, BLYP single point with band energies, 2 runs (20 atoms, 180 k-points, spin-polarised): 17 s (bands at 23 k-points) and 31 s (bands at 165 k-points) on 16 vCPUs (AMD EPYC).", "Together these used 11 vCPU-hours."]}}